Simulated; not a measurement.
{"formula": "Tl2CdGeTe4", "space_group": "I-42m", "property": "surface energy and band edges", "of": {"face": "(1 0 0)", "termination": "2 Te, with Tl2CdGe at 1.47 Å beneath it as cut"}, "method": {"name": "r²SCAN+rVV10 on a slab, with HSE06 for the band edges that are marked so", "program": "dft", "known_error": "In our tests on ten faces, ionisation energies were on average 0.4 eV off in HSE06 and 0.8 in r²SCAN, and up to 1.1 and 1.7 too low (MgO), and seven faces' affinities 0.3 and 0.4 eV off on average, and up to 0.9 and 1.2; the surface energy is untested."}, "notes": ["The cut breaks 13.3 Tl–Te (3.50 to 3.68 Å) bonds per nm², for the two new faces together.", "The slab is bare and stoichiometric. A learned potential (PET-OMat) chose its cut and starting positions, from which r²SCAN+rVV10 relaxed it, with its middle held. A reconstruction may have been missed."], "caution": "The crystal's structure or ground state is in some doubt; see the notes after the results.", "structure": {"cell": {"a": 8.443, "c": 7.102}, "sites": [["Tl", "4c", 0, 0.5, 0], ["Cd", "2a", 0, 0, 0], ["Ge", "2b", 0, 0, 0.5], ["Te", "8i", 0.174, 0.174, 0.2753]], "relaxed_in": "r²SCAN+rVV10", "starting_structure": "a measured one from the Crystallography Open Database", "slab": {"atoms": 40, "thickness_A": 21.1, "surface_cell": {"a": 7.1, "b": 8.44, "gamma": 90.0}}}, "values": {"surface_energy_J_per_m2": 0.32, "ionisation_energy_eV": 5.27, "electron_affinity_eV": 4.81, "ionisation_energy_hse06_eV": 5.36, "electron_affinity_hse06_eV": 4.65, "gap_at_face_eV": 0.46, "tensile_surface_stress_averaged_over_directions_N_per_m": 0.3, "outer_atoms_move_out_from_slab_middle_A": {"Te": 0.01}}, "ground_state": {"method": "r²SCAN+rVV10", "program": "dft", "energy_above_hull_meV_per_atom": 0, "magnetic_order": "none"}, "notes_on_the_results": {"notes": ["The values leave out spin–orbit coupling, which takes the crystal's gap from 0.46 to 0.39 eV, and can move both band edges.", "The remaining notes are on the crystal's structure and ground state.", "In r²SCAN+rVV10, a gap as narrow as this crystal's is often half the real one, or less."]}, "run_times": {"this_property": ["The learned potential PET-OMat, first guess at the structure, which DFT may not use (8 atoms): 10 s on 4 vCPUs (Intel Xeon).", "The learned potential PET-OMat, screening and relaxations of candidate slabs, 4 runs (at most 128 atoms): from 50 s (1 face) to 6.2 min (12 faces) on 16 vCPUs, summing to 9.8 min.", "r²SCAN+rVV10 relaxation in a fixed cell (24 atoms, 16 k-points, cell with vacuum, 4 steps): 2.4 min on 4 vCPUs (Intel Xeon 6975P-C).", "r²SCAN+rVV10 relaxation in a fixed cell, 5 runs (cell with vacuum): from 26 s (24 atoms, 12 k-points, 4 steps) to 1.9 min (48 atoms, 8 k-points, 7 steps) on 16 vCPUs, summing to 4.8 min.", "r²SCAN+rVV10 single point, 11 runs: from 20 s (32 atoms, 6 k-points, cell with vacuum) to 3.4 min (48 atoms, 40 k-points, cell with vacuum) on 16 vCPUs, summing to 13 min.", "r²SCAN+rVV10 single point, 9 runs: from 20 s (8 atoms, 128 k-points) to 17 min (48 atoms, 12 k-points, cell with vacuum) on 4 vCPUs, summing to 26 min.", "r²SCAN+rVV10 single point (48 atoms, 32 k-points, cell with vacuum): 7 s on one H100 GPU.", "r²SCAN+rVV10 single point with band energies, 3 runs (cell with vacuum): from 62 s (32 atoms, 25 k-points, bands at 20 k-points) to 2.3 min (48 atoms, 15 k-points, bands at 17 k-points) on 16 vCPUs (AMD EPYC), summing to 4.4 min.", "r²SCAN+rVV10 single point with band energies, 2 runs (8 atoms, bands at 1 k-point): 8 s (4×4×4 k-mesh) and 18 s (5×5×5 k-mesh) on 4 vCPUs.", "HSE06 single point with band energies (8 atoms, 4×4×4 k-mesh, bands at 5 k-points): 81 s on 16 vCPUs (AMD EPYC).", "HSE06 single point, 3 runs (cell with vacuum): from 90 s (24 atoms, 6 k-points) to 2.1 min (32 atoms, 6 k-points) on 16 vCPUs, summing to 5.2 min.", "Together these used 12 vCPU-hours and 7 s of an H100.", "These runs were for 5 cuts of its faces together."]}}